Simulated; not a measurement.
{"formula": "RbPbMnCl5", "space_group": "C2/c", "property": "refractive index and optical absorption", "method": {"name": "r²SCAN+U+rVV10 by independent particles, moved to HSE06's gap, without excitons, local fields, phonons or spin–orbit coupling", "program": "dft", "known_error": "We have no test on magnets, and in our tests on 54 other crystals with direct gaps over 1.2 eV, it missed the refractive index measured below the gap by 3% on average."}, "notes": ["In a magnet one shift for all transitions is crude, and those within an ion's own shell, which colour many such crystals, are missing. If p, d or f levels of Pb form a band edge, spin–orbit coupling mixes them, which can brighten a weak or forbidden transition, though not one that parity forbids, and can shrink the spread between polarisations.", "Spin–orbit coupling, which is left out, narrows the band gap by an estimated 0.61 eV, and may move the onsets by as much.", "The onsets share the error of HSE06's gap. In our tests on 44 magnetic insulators of 3d metals, HSE06 missed the measured gap, mostly an edge of absorption, by 0.7 eV on average, and was usually too wide.", "The remaining notes are on the crystal's structure and ground state.", "In our tests on five chlorides and bromides, the gap in r²SCAN with a U was up to 1.5 eV too narrow.", "With spin–orbit coupling a gap in r²SCAN+U+rVV10 is usually too narrow, so it needn't be nearer the real one than the gap without.", "r²SCAN+U+rVV10 can choose the wrong magnetic order, or give one to a crystal that really has none."], "structure": {"cell": {"a": 9.021, "b": 12.526, "c": 9.805, "beta": 112.68}, "sites": [["Rb", "4e", 0, 0.3559, 0.25], ["Pb", "4a", 0, 0, 0], ["Mn", "4e", 0, 0.6846, 0.25], ["Cl", "4e", 0, 0.1038, 0.25], ["Cl", "8f", 0.125, 0.2085, 0.6263], ["Cl", "8f", 0.1712, 0.4276, 0.9443]], "relaxed_in": "r²SCAN+U+rVV10 (U = 1.7 eV on Mn)", "starting_structure": "a calculated one from the Alexandria database"}, "values": {"refractive_index_at_long_wavelengths": 1.76, "electronic_permittivity": 3.11, "refractive_index_at_589_nm": 1.81, "refractive_index_at_589_nm_by_polarisation": {"nearly perpendicular to the bc plane": 1.79, "at 6° from c": 1.81, "along b": 1.82}, "birefringence_at_long_wavelengths": 0.03, "birefringence_at_589_nm": 0.032, "abbe_number": 26, "onset_of_direct_absorption_at_1_per_μm_eV": 4.73, "onset_above_band_gap_eV": 0.11, "onset_of_direct_absorption_at_10_per_μm_eV": 5.05, "direct_absorption_at_589_nm_per_μm": 0, "efficiency_of_an_ideal_solar_cell_0.5_μm_thick_by_direct_absorption_percent": 0.0}, "ground_state": {"method": "r²SCAN+U+rVV10", "program": "dft", "energy_above_hull_meV_per_atom": 86, "magnetic_order": "antiferromagnetic"}, "notes_on_the_results": {"notes": ["Every transition is moved up by 0.62 eV, which makes the least direct gap 4.71 eV, as in HSE06. The band gap in HSE06 is 4.61 eV, and without phonons nothing is absorbed between the two.", "The transition across r²SCAN+U+rVV10's least direct gap, at Γ, is weak: its Kane energy 2|p|²/m is 0.52 eV, as a mean over polarisations. The first transition at that point whose mean Kane energy is 1 eV or more lies 0.70 eV higher.", "Some polarisation reaches 1 per μm at 4.71 eV, and at 5.02 eV all of them do, a spread of 0.31 eV. The first polarisation lies nearly perpendicular to the bc plane and the last at 13° from c, 73° apart.", "Up to 12 eV, the mean ε₂, smoothed by 0.1 eV, has peaks of 2.9 at 5.5 eV and 4.2 at 6.8 eV."]}, "run_times": {"this_property": ["HSE06 single point with band energies (16 atoms, 12 k-points, bands at 4 k-points, spin-polarised): 37 s on 16 vCPUs (AMD EPYC).", "r²SCAN+U+rVV10 single point with independent-particle optics (16 atoms, 84 k-points, 172 bands, k·p interpolation between the k-points, spin-polarised): 2.6 min on 16 vCPUs (Intel Xeon).", "r²SCAN+U+rVV10 single point with independent-particle optics (16 atoms, 84 k-points, 1 k-point for the optics, 53 empty bands, spin-polarised): 2.1 min on 16 vCPUs (Intel Xeon).", "Together these used 86 vCPU-minutes."]}}